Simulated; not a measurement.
{"formula": "Rb2KDyF6", "space_group": "P2_1/c", "property": "effective masses", "method": {"name": "r²SCAN without spin–orbit coupling or phonons, as the bare bands' conductivity masses, averaged over each edge's carriers at 300 K", "program": "Our DFT code and BoltzTraP2 26.3.1"}, "notes": ["A carrier's mass is the harmonic mean over directions.", "The distance to the next band is the least at one k-point, among the states within 0.1 eV of the edge.", "A density-of-states mass gives the effective density of states at 300 K, and can lie under the conductivity mass where a band isn't parabolic.", "Real 4f levels, which are left out, can lie within the gap, and then take the place of a band edge.", "Values are capped at 50 mₑ. A heavier mass is only rough, and the interpolation's noise can make it far too light.", "Coordinates of k are in the reciprocal axes of the conventional cell.", "The remaining notes are on the crystal's structure and ground state.", "Dy is calculated as trivalent, with its 4f electrons held in the core, so their moment and levels are left out. Its PAW file is pslibrary's, regenerated with an added f projector that was set by agreement with VASP.", "The gap in r²SCAN is usually too narrow, but the 4f levels that are left out, above all Pr's and Tb's, can really lie inside a wide gap, and make the real one narrower still."], "caution": "Some of these results are doubtful; see the notes after them.", "values": {"electron_mass_mₑ": 0.54, "electron_masses_by_direction_mₑ": {"at 7° from the normal to the ab plane": 0.53, "across that direction": 0.54}, "electron_density_of_states_mass_mₑ": 0.54, "effective_density_of_conduction_states_at_300_K_per_cm3": 9.8e+18, "conduction_bottom_at": "Γ", "distance_to_the_next_conduction_band_eV": 1.77, "hole_mass_mₑ": 48, "hole_masses_by_direction_mₑ": {"along b": 30, "at 11° from a": "over 50", "at 11° from the normal to the ab plane": "over 50"}, "hole_density_of_states_mass_mₑ": 33, "effective_density_of_valence_states_at_300_K_per_cm3": 4.7e+21, "valence_top_at": "zone-boundary point k = (0, 0.5, 0.5)", "distance_to_the_next_valence_band_eV": 0.0}, "structure": {"cell": {"a": 6.469, "b": 6.644, "c": 11.204, "beta": 124.92}, "sites": [["Rb", "4e", 0.2349, 0.0459, 0.7484], ["K", "2a", 0, 0, 0], ["Dy", "2d", 0.5, 0, 0.5], ["F", "4e", 0.1887, 0.1859, 0.4582], ["F", "4e", 0.2641, 0.7346, 0.4457], ["F", "4e", 0.3642, 0.0373, 0.2736]], "relaxed_in": "r²SCAN", "starting_structure": "a calculated one from the Alexandria database"}, "ground_state": {"method": "r²SCAN", "program": "our DFT code", "energy_above_hull_meV_per_atom": 0, "magnetic_order_without_4f_moments": "none"}, "notes_on_the_results": {"notes": ["Holes, whose edge lies at the zone-boundary point k = (0, 0.5, 0.5): 29.9 mₑ along b, 64 at 11° from a and 78 at 11° from the normal to the ab plane, with a harmonic mean of 48.5. Their density-of-states mass, with all bands and valleys, is 32.6 mₑ. Two bands meet at the edge, to within 5 meV.", "A check of the slopes at some points suggests that the interpolation makes the holes about 8% too heavy."], "on_the_method": {"known_error": "We have no test on bands as narrow as its holes', whose masses depend strongly on the functional, and whose real carriers often hop as small polarons."}}, "run_times": {"this_property": ["Our DFT code, r²SCAN single point with band energies, 5 runs (20 atoms, 24 k-points): from 9 s (bands at 45 k-points) to 45 s (bands at 320 k-points) on 16 vCPUs (Intel Xeon), summing to 2.2 min.", "BoltzTraP2, band interpolation and Boltzmann transport (20 atoms, 23 bands, 338 irreducible k-points): 7 s on 4 vCPUs (Intel Xeon).", "Together these used 36 vCPU-minutes."]}}